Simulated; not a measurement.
{"formula": "Hf2FeNiBi2", "space_group": "I-42d", "property": "Bader charges", "method": {"name": "r²SCAN, with Bader's analysis of the density", "program": "our DFT code", "known_error": "In our tests on over 100 crystals, our DFT code's and VASP's mean charges of an element differed by 0.01 e in the median, and by about 0.3 e at most, in perchlorates, where our DFT code's match a calculation with all the electrons."}, "notes": ["A Bader charge is not an oxidation state: in a salt it's usually smaller, and in an alloy it also counts how the atoms share the space.", "Our own script averages the atoms' charges, and gives any maximum of the density on a bond between two like atoms of a non-metal or metalloid to those atoms.", "The values leave out spin–orbit coupling.", "The remaining notes are on the crystal's structure and ground state.", "r²SCAN puts the magnetic metals Cr, Fe and Co too low in energy beside many of their compounds, so one that has been made can seem unstable, most of all where that element is among its competing phases."], "caution": "The crystal's structure or ground state is in some doubt; see the notes after the results.", "structure": {"cell": {"a": 6.181, "c": 12.339}, "sites": [["Hf", "8d", 0.2431, 0.25, 0.125], ["Fe", "4a", 0, 0, 0], ["Ni", "4b", 0, 0, 0.5], ["Bi", "8d", 0.7517, 0.25, 0.125]], "relaxed_in": "r²SCAN", "starting_structure": "a calculated one from the Open Quantum Materials Database"}, "values": {"mean_charges_e": {"Hf": 1.46, "Fe": -0.9, "Ni": -0.95, "Bi": -0.54}, "mean_basin_volumes_Å3": {"Hf": 15.7, "Fe": 16.2, "Ni": 16.5, "Bi": 26.9}}, "ground_state": {"method": "r²SCAN", "program": "our DFT code", "energy_above_hull_meV_per_atom": 69, "magnetic_order": "none"}, "notes_on_the_results": {"notes": ["The remaining notes are on the crystal's structure and ground state.", "Spin–orbit coupling narrows the gap in r²SCAN little, if at all. In our tests on such compounds of Pb, Bi or Po, that gap was typically 20 to 30% narrower than HSE06's, which may itself be too wide."]}, "run_times": {"this_property": ["Our DFT code, r²SCAN single point with Bader charges (12 atoms, 144 k-points): 42 s on 4 vCPUs (AMD EPYC)."]}}